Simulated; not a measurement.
{"material": "amorphous Ti₀.₆Be₀.₄O₁.₆ on monolayer WS₂", "family": "amorphous insulators on monolayer channels", "design": {"channel": "WS2", "host": "Ti", "guest": "Be", "share": 0.4, "nitrogen": 0}, "what": "one periodic stack of amorphous Ti₀.₆Be₀.₄O₁.₆ and monolayer WS₂, with two interfaces", "formula": "Be20Ti30W12H8O84S24", "method": "A stack is periodic, with one perfect trigonal prismatic sheet of 12 formula units between the two faces of a film of the insulator. The film was melted and quenched alone by the learned potential PET-MAD, with every mass set to 25 u, and four hydrogens on each face, which extra anions balance (two H₂O in an oxide). Restraints kept it within 21 Å, the anions apart, and each hydrogen on an anion near its face. That potential, with D3's dispersion, laid the sheet on the film and set the stack's height. Then r²SCAN+rVV10 relaxed its atoms for up to about eight steps at Γ, and r²SCAN at one other k-point lined up the sheet and the film's middle by the potentials at their atoms. The insulator's edges are medians over 6 cells of the glass alone, which PET-MAD quenched and r²SCAN relaxed. They are from PBE0 with 1/ε∞ of exact exchange, in one snapshot of PET-MAD's zero-point and 300 K vibrations. The sheet is cut from the 2H crystal, as r²SCAN+rVV10 relaxes that. Its edges are the free sheet's in HSE06, each moved as spin–orbit coupling moves r²SCAN's. The code is our DFT code, but for the crystal, the spin–orbit shifts and the glass's ε∞, which are VASP's.", "check_against_measurements": {"summary": "This method failed its check, against 20 barriers for holes by photoemission on MoS₂ and WS₂ of one or more layers. A change of insulator was 1.31 eV off (root mean square), where 0.5 was allowed and predicting no change gives 1.28. The values were 1.0 eV off, and the worst, one each of TiO₂ and ZnO, 2.5 eV. Three changes of channel on silica were 0.95 eV off, against 0.57. Six conduction edges by internal photoemission were from 0.4 eV too low to 1.4 eV too high. These figures are from before hydrogen was tethered to the anions in the melt. The channel's gap, which the barrier for electrons subtracts, is unchecked, as are the density, the permittivity and the bonds.", "properties": {}}, "caveats": ["The barriers rest on the dipoles of the film's faces, which the potential and the assumed amount of hydrogen set, and the standard errors leave that out. The potential feels no long-range field, and nothing keeps a film unpolarised. So a stack's barriers are for the film's middle, between faces whose own can differ by 2 eV. An insulator that is grown on a sheet may meet it quite differently, and its screening of the sheet's gap isn't included.", "A stack has a gap if r²SCAN gives it over 0.3 eV at its one k-point. The others are averaged in, and the mean is unsound if they are the majority.", "By our own rule, a cell is partly crystallised if its cations' strongest Bragg peak is over half a perfect crystal's. Glassy ones have 0.15 to 0.4 of it, and some lie between.", "The hybrid's gaps of these glasses can miss those of real films by about 2 eV either way. Silica's is 9.9 eV against a measured 8.9 (Afanas'ev and Stesmans, 2000).", "The quick quench leaves defects in some films, such as molecules of water, or silicon with under four anions."], "this_stack": {"electron_barrier_ev": 0.622, "hole_barrier_ev": 2.338, "r2scan_gap_at_one_k_point_ev": 1.995}, "mean_of_all_stacks": {"electron_barrier_ev": 0.59, "hole_barrier_ev": 2.372, "percent_with_a_gap": 100.0}, "partly_crystallised": false, "strongest_bragg_peak_of_the_cations": 0.273, "closest_pair_across_without_hydrogen": {"atoms": "S–O", "angstrom": 2.92}, "hydrogens_on_no_anion": 0, "oxygens_with_two_or_more_hydrogens": 1, "quench_ps": 14.4, "structure_from_learned_potential": {"lattice_angstrom": [[10.97, 0.0, 0.0], [-5.485, 9.5, 0.0], [0.0, 0.0, 24.456]], "sites_fractional": [["W", 0.183, 0.6593, 0.0614], ["S", 0.8487, 0.3269, 0.9977], ["S", 0.85, 0.3279, 0.1256], ["W", 0.3483, 0.9936, 0.0627], ["S", 0.0159, 0.6624, 0.9985], ["S", 0.0174, 0.6588, 0.1248], ["W", 0.1828, 0.1604, 0.0625], ["S", 0.8513, 0.827, 0.9993], ["S", 0.8484, 0.8281, 0.1259], ["W", 0.3489, 0.4934, 0.062], ["S", 0.016, 0.1592, 0.9982], ["S", 0.0154, 0.1607, 0.1259], ["W", 0.5168, 0.827, 0.0622], ["S", 0.183, 0.4935, 0.9974], ["S", 0.1822, 0.4937, 0.1255], ["W", 0.5161, 0.3278, 0.0627], ["S", 0.182, 0.9932, 0.9986], ["S", 0.1824, 0.9941, 0.1269], ["W", 0.6828, 0.6607, 0.0623], ["S", 0.3497, 0.3266, 0.9984], ["S", 0.3496, 0.3278, 0.1263], ["W", 0.8493, 0.9939, 0.0621], ["S", 0.5167, 0.6605, 0.9983], ["S", 0.5158, 0.6604, 0.126], ["W", 0.6831, 0.1603, 0.0624], ["S", 0.3506, 0.8278, 0.9988], ["S", 0.3488, 0.826, 0.1256], ["W", 0.8491, 0.4932, 0.0617], ["S", 0.5154, 0.1602, 0.9994], ["S", 0.5164, 0.1611, 0.1263], ["W", 0.0167, 0.8279, 0.063], ["S", 0.6825, 0.4944, 0.9983], ["S", 0.6841, 0.495, 0.126], ["W", 0.0161, 0.327, 0.0615], ["S", 0.6829, 0.9936, 0.9983], ["S", 0.6828, 0.9937, 0.1264], ["O", 0.833, 0.0012, 0.5721], ["O", 0.2323, 0.8411, 0.4691], ["O", 0.8174, 0.3705, 0.5831], ["O", 0.1732, 0.0066, 0.7079], ["Be", 0.449, 0.9988, 0.6276], ["O", 0.9902, 0.6987, 0.695], ["O", 0.0375, 0.5732, 0.8848], ["Ti", 0.4978, 0.4684, 0.5497], ["O", 0.8892, 0.0289, 0.6851], ["O", 0.4332, 0.4221, 0.8478], ["Be", 0.5785, 0.1321, 0.4471], ["O", 0.5362, 0.2041, 0.3031], ["O", 0.574, 0.9364, 0.6116], ["Be", 0.5025, 0.1238, 0.5326], ["O", 0.1858, 0.455, 0.8419], ["Ti", 0.8134, 0.8327, 0.8375], ["O", 0.5437, 0.6289, 0.2847], ["O", 0.9024, 0.2279, 0.4897], ["O", 0.0919, 0.9223, 0.3027], ["O", 0.8995, 0.8474, 0.757], ["Be", 0.4438, 0.2533, 0.4912], ["O", 0.3424, 0.632, 0.6392], ["O", 0.7625, 0.1124, 0.32], ["Ti", 0.4541, 0.7366, 0.5715], ["O", 0.5353, 0.4173, 0.3582], ["Ti", 0.0479, 0.7479, 0.3408], ["Ti", 0.1494, 0.0748, 0.3452], ["O", 0.4349, 0.718, 0.8608], ["O", 0.1058, 0.8661, 0.5435], ["Ti", 0.1249, 0.9999, 0.7928], ["Be", 0.8923, 0.9939, 0.7516], ["Ti", 0.5899, 0.6762, 0.7348], ["Ti", 0.0036, 0.4268, 0.8321], ["Be", 0.886, 0.3939, 0.6377], ["O", 0.6545, 0.7161, 0.3972], ["Be", 0.8707, 0.731, 0.7138], ["O", 0.299, 0.1247, 0.8227], ["O", 0.722, 0.8326, 0.8988], ["Ti", 0.1984, 0.2404, 0.5554], ["O", 0.5438, 0.1352, 0.6661], ["Be", 0.9162, 0.1726, 0.3286], ["Be", 0.6813, 0.1971, 0.8706], ["O", 0.5124, 0.0197, 0.3955], ["O", 0.1627, 0.3054, 0.6827], ["O", 0.2419, 0.258, 0.3152], ["Ti", 0.0851, 0.1179, 0.6848], ["O", 0.5974, 0.2784, 0.8822], ["O", 0.7119, 0.6378, 0.6954], ["O", 0.6021, 0.0377, 0.8606], ["Ti", 0.6955, 0.7546, 0.4676], ["O", 0.2826, 0.5609, 0.3353], ["Ti", 0.9953, 0.1568, 0.4462], ["O", 0.8743, 0.7982, 0.6172], ["O", 0.6203, 0.7283, 0.6152], ["Ti", 0.0121, 0.5213, 0.7212], ["Ti", 0.7158, 0.9116, 0.6357], ["Be", 0.2788, 0.6781, 0.3726], ["O", 0.3515, 0.3159, 0.5041], ["Be", 0.9756, 0.4485, 0.3258], ["Be", 0.7181, 0.6548, 0.6277], ["Be", 0.2699, 0.8885, 0.5418], ["Be", 0.245, 0.6961, 0.4859], ["O", 0.4391, 0.8883, 0.7736], ["O", 0.8822, 0.8134, 0.4963], ["O", 0.0106, 0.4648, 0.3993], ["O", 0.644, 0.6908, 0.8035], ["O", 0.0203, 0.3317, 0.3119], ["O", 0.6871, 0.1099, 0.7554], ["Be", 0.6913, 0.3991, 0.5696], ["O", 0.0613, 0.1139, 0.7637], ["Be", 0.7554, 0.0993, 0.814], ["O", 0.0014, 0.1172, 0.3671], ["O", 0.0387, 0.6094, 0.304], ["Ti", 0.1722, 0.8351, 0.7091], ["O", 0.3373, 0.3682, 0.6039], ["Ti", 0.6487, 0.2368, 0.7188], ["O", 0.2406, 0.8046, 0.3624], ["O", 0.8386, 0.4556, 0.4858], ["Be", 0.5802, 0.9511, 0.7427], ["Ti", 0.6321, 0.5986, 0.3402], ["Ti", 0.9393, 0.3971, 0.5226], ["O", 0.8131, 0.3895, 0.692], ["O", 0.6201, 0.8522, 0.7118], ["O", 0.9324, 0.7326, 0.2238], ["O", 0.8126, 0.3904, 0.3341], ["O", 0.1064, 0.9467, 0.4111], ["O", 0.9524, 0.6696, 0.4119], ["O", 0.3169, 0.7654, 0.5444], ["O", 0.2506, 0.8356, 0.8773], ["O", 0.8101, 0.9923, 0.8059], ["O", 0.8434, 0.6648, 0.8629], ["O", 0.6144, 0.5782, 0.493], ["O", 0.8105, 0.9887, 0.4517], ["Ti", 0.9737, 0.9163, 0.5659], ["Ti", 0.8458, 0.4554, 0.4092], ["O", 0.963, 0.5643, 0.7928], ["O", 0.0774, 0.1095, 0.4985], ["O", 0.046, 0.464, 0.6473], ["O", 0.1078, 0.5363, 0.5014], ["O", 0.4062, 0.5727, 0.5422], ["Ti", 0.7364, 0.0239, 0.5126], ["O", 0.0161, 0.9064, 0.8534], ["O", 0.1051, 0.3358, 0.5687], ["Be", 0.3082, 0.7232, 0.6761], ["O", 0.4032, 0.5601, 0.7518], ["O", 0.11, 0.0856, 0.6063], ["Ti", 0.0346, 0.7104, 0.8458], ["O", 0.3908, 0.0202, 0.5718], ["O", 0.1971, 0.6641, 0.722], ["O", 0.6611, 0.5128, 0.5943], ["O", 0.8252, 0.6716, 0.3203], ["Ti", 0.1867, 0.3761, 0.3468], ["O", 0.6001, 0.8265, 0.5102], ["O", 0.2822, 0.644, 0.4323], ["O", 0.8321, 0.2559, 0.8479], ["O", 0.5568, 0.2982, 0.5373], ["O", 0.6221, 0.0979, 0.506], ["Ti", 0.3347, 0.9736, 0.4073], ["O", 0.3322, 0.1243, 0.3685], ["O", 0.6877, 0.2671, 0.4161], ["Ti", 0.3699, 0.5425, 0.8258], ["O", 0.1498, 0.8369, 0.785], ["Be", 0.1466, 0.4949, 0.4407], ["O", 0.325, 0.8687, 0.6628], ["O", 0.1465, 0.3474, 0.424], ["Ti", 0.206, 0.4382, 0.6309], ["Ti", 0.4638, 0.2822, 0.8282], ["O", 0.5616, 0.3019, 0.7677], ["Ti", 0.4304, 0.8765, 0.8444], ["Ti", 0.044, 0.8168, 0.464], ["O", 0.0127, 0.3837, 0.7601], ["Ti", 0.6664, 0.1958, 0.3419], ["Be", 0.4583, 0.2618, 0.3374], ["O", 0.4265, 0.118, 0.4683], ["H", 0.9788, 0.6779, 0.2288], ["H", 0.4487, 0.6119, 0.2911], ["H", 0.8386, 0.6796, 0.28], ["H", 0.9995, 0.8251, 0.2384], ["H", 0.6209, 0.7944, 0.8959], ["H", 0.7694, 0.5679, 0.8618], ["H", 0.2465, 0.7953, 0.9131], ["H", 0.5657, 0.2658, 0.9201]]}, "structure_after_r2scan": {"lattice_angstrom": [[10.97, 0.0, 0.0], [-5.485, 9.5, 0.0], [0.0, 0.0, 24.456]], "sites_fractional": [["W", 0.2581, 0.6883, 0.0629], ["S", 0.9235, 0.3551, 0.9987], ["S", 0.9241, 0.3554, 0.1273], ["W", 0.4233, 0.0216, 0.0629], ["S", 0.0903, 0.6895, 0.0], ["S", 0.0916, 0.6886, 0.1267], ["W", 0.2572, 0.1886, 0.0627], ["S", 0.9241, 0.8551, 0.9985], ["S", 0.9232, 0.8574, 0.1264], ["W", 0.4233, 0.5214, 0.0631], ["S", 0.0909, 0.1893, 0.9982], ["S", 0.0903, 0.1886, 0.1267], ["W", 0.591, 0.8554, 0.0627], ["S", 0.2573, 0.5217, 0.9985], ["S", 0.2569, 0.5217, 0.1273], ["W", 0.5902, 0.3553, 0.0628], ["S", 0.257, 0.0219, 0.9985], ["S", 0.2577, 0.0228, 0.1273], ["W", 0.7571, 0.6884, 0.0629], ["S", 0.4236, 0.3553, 0.9984], ["S", 0.4236, 0.3548, 0.1272], ["W", 0.9237, 0.0226, 0.0622], ["S", 0.5892, 0.6869, 0.9992], ["S", 0.5906, 0.6886, 0.1272], ["W", 0.7577, 0.1888, 0.0632], ["S", 0.4243, 0.8551, 0.9987], ["S", 0.4243, 0.8554, 0.127], ["W", 0.9231, 0.5213, 0.063], ["S", 0.5909, 0.1881, 0.9992], ["S", 0.5901, 0.1885, 0.1271], ["W", 0.0908, 0.8566, 0.0633], ["S", 0.7572, 0.522, 0.9984], ["S", 0.7556, 0.5207, 0.1267], ["W", 0.0905, 0.3556, 0.0627], ["S", 0.7571, 0.0232, 0.9986], ["S", 0.7575, 0.0219, 0.127], ["O", 0.8124, 0.9927, 0.5723], ["O", 0.2154, 0.8346, 0.4684], ["O", 0.7987, 0.3692, 0.5822], ["O", 0.1563, 0.9966, 0.706], ["Be", 0.4278, 0.9898, 0.6275], ["O", 0.9712, 0.6906, 0.6965], ["O", 0.9948, 0.5552, 0.8877], ["Ti", 0.4775, 0.4589, 0.5497], ["O", 0.8743, 0.0192, 0.6841], ["O", 0.4125, 0.4181, 0.8461], ["Be", 0.5604, 0.124, 0.4468], ["O", 0.5192, 0.1923, 0.3021], ["O", 0.5533, 0.932, 0.6106], ["Be", 0.4823, 0.1164, 0.5325], ["O", 0.1591, 0.4537, 0.8424], ["Ti", 0.8035, 0.8392, 0.8376], ["O", 0.5223, 0.6155, 0.2849], ["O", 0.8821, 0.2199, 0.4895], ["O", 0.0752, 0.9124, 0.302], ["O", 0.89, 0.8456, 0.7581], ["Be", 0.426, 0.2475, 0.4902], ["O", 0.3241, 0.6244, 0.64], ["O", 0.7452, 0.0993, 0.3197], ["Ti", 0.434, 0.7296, 0.5721], ["O", 0.5245, 0.4076, 0.3586], ["Ti", 0.0307, 0.7391, 0.339], ["Ti", 0.1311, 0.0653, 0.3446], ["O", 0.417, 0.708, 0.8635], ["O", 0.087, 0.8569, 0.5422], ["Ti", 0.1103, 0.9941, 0.7926], ["Be", 0.8822, 0.9892, 0.7495], ["Ti", 0.5721, 0.6775, 0.7357], ["Ti", 0.9778, 0.4193, 0.8346], ["Be", 0.8698, 0.3944, 0.6365], ["O", 0.6373, 0.7053, 0.3969], ["Be", 0.8543, 0.7256, 0.7158], ["O", 0.2868, 0.1182, 0.8215], ["O", 0.7161, 0.8484, 0.8982], ["Ti", 0.1794, 0.2319, 0.5545], ["O", 0.5232, 0.1297, 0.6652], ["Be", 0.8993, 0.1619, 0.3277], ["Be", 0.6521, 0.1818, 0.8725], ["O", 0.4948, 0.0094, 0.3957], ["O", 0.1468, 0.2995, 0.6821], ["O", 0.2226, 0.2495, 0.3158], ["Ti", 0.072, 0.1109, 0.6832], ["O", 0.589, 0.2877, 0.8775], ["O", 0.6969, 0.6403, 0.6963], ["O", 0.5461, 0.0252, 0.8752], ["Ti", 0.677, 0.7478, 0.4673], ["O", 0.2642, 0.5525, 0.3357], ["Ti", 0.9737, 0.1472, 0.4456], ["O", 0.856, 0.7838, 0.6138], ["O", 0.6029, 0.7265, 0.6164], ["Ti", 0.9916, 0.5084, 0.7218], ["Ti", 0.695, 0.9085, 0.6364], ["Be", 0.26, 0.6694, 0.3731], ["O", 0.3322, 0.3085, 0.503], ["Be", 0.9575, 0.4377, 0.3246], ["Be", 0.6993, 0.6496, 0.6286], ["Be", 0.2499, 0.8799, 0.5414], ["Be", 0.2243, 0.6873, 0.4858], ["O", 0.4228, 0.8854, 0.7783], ["O", 0.8647, 0.8064, 0.4945], ["O", 0.9898, 0.4557, 0.3984], ["O", 0.6329, 0.6999, 0.8031], ["O", 0.0013, 0.3211, 0.3114], ["O", 0.6691, 0.1116, 0.7558], ["Be", 0.6694, 0.3924, 0.5711], ["O", 0.0512, 0.1105, 0.7613], ["Be", 0.7745, 0.1233, 0.8031], ["O", 0.9812, 0.1059, 0.3672], ["O", 0.0218, 0.5985, 0.303], ["Ti", 0.1538, 0.825, 0.7106], ["O", 0.3185, 0.3566, 0.6036], ["Ti", 0.6277, 0.2353, 0.717], ["O", 0.2231, 0.7957, 0.3621], ["O", 0.8131, 0.4492, 0.4828], ["Be", 0.5614, 0.9492, 0.7469], ["Ti", 0.6148, 0.5888, 0.3395], ["Ti", 0.912, 0.3903, 0.5195], ["O", 0.7938, 0.3853, 0.6906], ["O", 0.6004, 0.853, 0.7128], ["O", 0.9124, 0.6931, 0.222], ["O", 0.7931, 0.3787, 0.3319], ["O", 0.0903, 0.9422, 0.4109], ["O", 0.9385, 0.6637, 0.4102], ["O", 0.2956, 0.7561, 0.5445], ["O", 0.2131, 0.8092, 0.8803], ["O", 0.8039, 0.0001, 0.8022], ["O", 0.823, 0.666, 0.8614], ["O", 0.5946, 0.5727, 0.4941], ["O", 0.7888, 0.9797, 0.4519], ["Ti", 0.9548, 0.9062, 0.5645], ["Ti", 0.8239, 0.4454, 0.4055], ["O", 0.949, 0.5587, 0.7933], ["O", 0.0566, 0.1005, 0.4978], ["O", 0.0277, 0.4562, 0.6477], ["O", 0.0834, 0.5285, 0.5009], ["O", 0.3862, 0.5644, 0.5442], ["Ti", 0.7155, 0.0153, 0.5132], ["O", 0.0019, 0.9104, 0.8538], ["O", 0.0892, 0.3297, 0.5679], ["Be", 0.2891, 0.7133, 0.6777], ["O", 0.3859, 0.562, 0.7537], ["O", 0.0908, 0.0766, 0.6048], ["Ti", 0.0107, 0.7001, 0.8472], ["O", 0.3693, 0.0122, 0.5715], ["O", 0.177, 0.6518, 0.7232], ["O", 0.6371, 0.5044, 0.5961], ["O", 0.8072, 0.6612, 0.3196], ["Ti", 0.168, 0.3678, 0.3471], ["O", 0.5797, 0.818, 0.5101], ["O", 0.2618, 0.634, 0.4329], ["O", 0.8054, 0.2404, 0.8487], ["O", 0.5365, 0.2907, 0.5378], ["O", 0.6025, 0.0914, 0.5063], ["Ti", 0.3175, 0.966, 0.4065], ["O", 0.3153, 0.1147, 0.3667], ["O", 0.6727, 0.2555, 0.4148], ["Ti", 0.3472, 0.5396, 0.8271], ["O", 0.1326, 0.8301, 0.7865], ["Be", 0.1244, 0.4859, 0.4404], ["O", 0.3084, 0.8596, 0.6643], ["O", 0.1249, 0.339, 0.4241], ["Ti", 0.189, 0.4308, 0.6298], ["Ti", 0.4473, 0.2814, 0.826], ["O", 0.5414, 0.304, 0.7638], ["Ti", 0.4019, 0.8663, 0.8494], ["Ti", 0.0262, 0.8089, 0.4626], ["O", 0.9773, 0.3644, 0.7614], ["Ti", 0.648, 0.1819, 0.3412], ["Be", 0.4443, 0.2525, 0.3369], ["O", 0.4102, 0.1131, 0.4671], ["H", 0.9587, 0.6417, 0.2339], ["H", 0.43, 0.6059, 0.2912], ["H", 0.8187, 0.662, 0.2792], ["H", 0.982, 0.7912, 0.228], ["H", 0.6153, 0.8138, 0.8975], ["H", 0.7441, 0.5716, 0.8636], ["H", 0.2014, 0.7632, 0.9155], ["H", 0.5737, 0.2999, 0.9156]]}, "definitions": "The barrier for holes is the channel's valence edge less the insulator's, and that for electrons is the insulator's conduction edge less the channel's. By our own rule, the glass's valence edge passes over one filled level for every 20 anions, which in oxides usually puts it 0.2 to 0.7 eV under the highest, and with nitrogen can put it further. Its conduction edge passes over up to as many empty levels that are spread over fewer than ten atoms.", "run_times": ["r²SCAN and HSE06 on the channel in our DFT code, 2 runs (3 to 12 atoms): 22 to 28 s each on 16 vCPUs (AMD EPYC, Intel Xeon).", "melt, quench and vibrations of the glass with PET-MAD, 6 runs (117 atoms): 2,431 to 4,009 s each on 4 vCPUs (AMD EPYC).", "r²SCAN relaxation of the glass in our DFT code, 6 runs (117 atoms): 171 to 417 s each on 16 vCPUs (AMD EPYC).", "levels of the glass in our DFT code, once with HSE06 and twice with dielectric-dependent PBE0, 6 runs (117 atoms): 434 to 1,098 s each on 16 vCPUs (AMD EPYC, Intel Xeon).", "melt and quench of the film with PET-MAD, 16 runs (142 atoms): 2,211 to 3,028 s each on 4 vCPUs (AMD EPYC).", "relaxation of the sheet on the film with PET-MAD and D3, 16 runs (178 atoms): 366 to 1,260 s each on 4 vCPUs (AMD EPYC, Intel Xeon).", "r²SCAN+rVV10 relaxation of the stack in our DFT code, 16 runs (178 atoms): 61 to 103 s each on 16 vCPUs (AMD EPYC, Intel Xeon)."]}